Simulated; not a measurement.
{"formula": "Ba2AgCuS2F2", "space_group": "P-4m2", "property": "electronic permittivity and Born charges", "method": {"name": "HSE06 perturbation theory, with the ions held, on the structure from r²SCAN", "program": "dft", "known_error": "In our tests of HSE06 on 19 crystals without moments, the electronic permittivity was typically 2% from the measured one, and at worst 35% too low."}, "notes": ["The indices and the reflectance, at normal incidence, hold well below the gap and above the vibrations, and the polarisability is by Clausius and Mossotti's relation. A single permittivity is a mean over directions, and the single index and the reflectance follow from the mean electronic permittivity. The principal indices are listed lowest first, and the birefringence is their spread.", "Tensors have x along a and y in the plane of a and b, and a Born tensor is that of the atom at its site's listed position, with a row for each direction of the field. An element's sites are numbered in the structure's order.", "The remaining notes are on the crystal's structure and ground state.", "r²SCAN puts Cu's and Ag's filled d levels too high, so such a compound's gap is typically 0.6 to 1.1 eV too narrow, and can close."], "caution": "Some of these results are doubtful; see the notes after them.", "values": {"electronic_permittivity": 4.55, "refractive_index": 2.13, "principal_refractive_indices": [1.965, 2.212, 2.212], "birefringence": 0.247, "reflectance_below_the_gap": 0.131, "electronic_polarisability_Å3_per_formula_unit": 20.8, "electronic_permittivity_tensor": [[4.89, 0, 0], [0, 4.89, 0], [0, 0, 3.86]], "born_charges_e": [{"site": "Ag", "mean": 0.86, "tensor": [[1.09, 0, 0], [0, 1.09, 0], [0, 0, 0.38]]}, {"site": "Ba", "mean": 2.94, "tensor": [[2.73, 0, 0], [0, 2.74, 0], [0, 0, 3.34]]}, {"site": "Cu", "mean": 0.99, "tensor": [[1.25, 0, 0], [0, 1.25, 0], [0, 0, 0.48]]}, {"site": "S", "mean": -2.2, "tensor": [[-2.6, 0, 0], [0, -2.47, 0], [0, 0, -1.53]]}, {"site": "F1", "mean": -1.66, "tensor": [[-1.37, 0, 0], [0, -1.37, 0], [0, 0, -2.24]]}, {"site": "F2", "mean": -1.66, "tensor": [[-1.37, 0, 0], [0, -1.37, 0], [0, 0, -2.24]]}]}, "structure": {"cell": {"a": 4.184, "c": 9.2}, "sites": [["Ag", "1a", 0, 0, 0], ["Ba", "2g", 0, 0.5, 0.3279], ["Cu", "1b", 0.5, 0.5, 0], ["S", "2g", 0, 0.5, 0.8383], ["F", "1c", 0.5, 0.5, 0.5], ["F", "1d", 0, 0, 0.5]], "relaxed_in": "r²SCAN", "starting_structure": "a calculated one from the Open Quantum Materials Database"}, "ground_state": {"method": "r²SCAN", "program": "dft", "energy_above_hull_meV_per_atom": 32, "magnetic_order": "none"}, "notes_on_the_results": {"notes": ["The structure's stability wasn't tested in HSE06. In r²SCAN a vibration at Γ is imaginary, at 60i cm⁻¹."]}, "run_times": {"this_property": ["HSE06 single point (8 atoms, 32 k-points): 21 s on 16 vCPUs (Intel Xeon).", "HSE06 DFPT permittivity and Born charges with their ground state (8 atoms, 32 k-points, further k-points of its own for the field's response): 29 s on 16 vCPUs (AMD EPYC).", "Together these used 13 vCPU-minutes."]}}